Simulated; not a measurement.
{"formula": "AuZn3Ga", "space_group": "P2_1", "property": "Bader charges", "method": {"name": "r²SCAN, with Bader's analysis of the density", "program": "our DFT code", "known_error": "In our tests on over 100 crystals, our DFT code's and VASP's mean charges of an element differed by 0.01 e in the median, and by about 0.3 e at most, in perchlorates, where our DFT code's match a calculation with all the electrons."}, "notes": ["Sites are numbered by element in the order of the structure's list, and are given only where an element's atoms differ by 0.05 e or more.", "A Bader charge is not an oxidation state: in a salt it's usually smaller, and in an alloy it also counts how the atoms share the space.", "Our own script averages the atoms' charges, and gives any maximum of the density on a bond between two like atoms of a non-metal or metalloid to those atoms.", "Electrons between the atoms, as in an electride, count as an atom's unless the density has a maximum there.", "The values leave out spin–orbit coupling."], "values": {"mean_charges_e": {"Au": -0.93, "Zn": 0.26, "Ga": 0.14}, "charges_of_unlike_sites_e": {"Zn1": 0.27, "Zn2": 0.35, "Zn3": 0.17}, "mean_basin_volumes_Å3": {"Au": 22.3, "Zn": 13.9, "Ga": 16.2}}, "structure": {"cell": {"a": 4.301, "b": 4.889, "c": 7.756, "beta": 100.47}, "sites": [["Au", "2a", 0.1098, 0, 0.268], ["Zn", "2a", 0.0493, 0.4999, 0.1006], ["Zn", "2a", 0.3164, 0.2911, 0.5532], ["Zn", "2a", 0.4586, 0.305, 0.912], ["Ga", "2a", 0.3647, 0.8204, 0.7052]], "relaxed_in": "r²SCAN", "starting_structure": "a calculated one from the Alexandria database"}, "ground_state": {"method": "r²SCAN", "program": "our DFT code", "energy_above_hull_meV_per_atom": 92, "magnetic_order": "none"}, "run_times": {"this_property": ["Our DFT code, r²SCAN single point with Bader charges (10 atoms, 540 k-points): 37 s on 16 vCPUs (Intel Xeon)."]}}